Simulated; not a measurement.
{"fragment": "Ru(acac)2", "formula": "RuC10H14O4", "covered_by": "O*, 22 in the cell, or 13.6 a nm²", "abbreviations": {"acac": "acetylacetonate, C5H7O2"}, "face": "RuAl(100)", "about": "Part of a network of reactions for the thermal atomic layer deposition of RuAl on itself. The slab was cut from the crystal at rev-vdW-DF2's lattice (a = 2.993 Å), and is 8.8 Å thick, with its lowest 57% of atoms held and Al outermost. In rev-vdW-DF2 it had the lowest surface energy of 8 endings of 5 low-index faces that aren't polar, each in its smallest cell, at chemical potentials midway between those of the film's equilibria with its two neighbouring solids. In rev-vdW-DF2's tests of this slab with Cl, CO and an adatom, a finer k-mesh than the energies' moved an energy of adsorption by up to 0.02 eV (0.9%), a wider cell (where the site was the same) by 0.02 eV (0.9%), and more held layers by 0.02 eV (1.2%), where the percentages are of those energies' mean size.", "method": "Plane-wave PAW DFT in our DFT code. rev-vdW-DF2 made the structures and vibrations, from starts that learned potentials proposed, and r²SCAN+rVV10, optB88-vdW and RPBE are single points on those structures. optB88-vdW is close kin to rev-vdW-DF2, so their agreement shows little. RPBE has no dispersion, so it binds large fragments too weakly, to the slab and to each other. A star marks what is adsorbed. Energies are electronic, with no zero-point energy unless they say so. PET-MAD ran with D3 dispersion. The slab is Al72Ru54, with its lowest 72 atoms held, in a cell of 1.61 nm² by 30 Å, with a dipole correction. Its k-mesh is 2×2 shifted for structures and 3×3 for energies, which are extrapolated from a Gaussian smearing of 0.2 eV. Each energy had a search for lower electronic states. rev-vdW-DF2's also tested for a magnet, and the other methods have spin only where it found one. In a bond or a structure the slab's atoms are marked (s) and the layer's (l), and z is from the slab's highest atom under the layer alone. Atoms count as bonded within 1.22 times the sum of their covalent radii plus 0.1 Å, and hollows of different stacking aren't told apart. Wavenumbers are with the slab held still, so by the reduced mass the stretch of a bond to one of its atoms is too low, by up to about half where that atom is much the lighter. The layer is held still too, so the stretch of a heavy atom's bond to one of its light atoms can be several times too low. The layer's copies are spectators, and whatever the equation names is added to them. Every structure has that same count, which stay whole on the slab but are arranged anew, and its energy is taken against the layer alone, as its own search arranged it, which needn't be the lowest way. What is added can squeeze the spectators into the rest of a small cell, which can cost more than on a wide face at this coverage. Only a metal atom that is added, bare or in a complex, may bond to spectators, and not if one of its ligands is their like. Any other bond to one counts as another species, and so as another step. Whether such a layer would form, or last at a process's temperature, isn't tested here.", "the_layer_alone_in_rev-vdW-DF2": {"copies_by_their_bonds": {"O to 3 Al": 8, "O to 3 Al and 1 Ru": 5, "O to 2 Al and 1 Ru": 4, "O to 2 Al": 3, "O to 2 Al and 2 Ru": 1, "O to 3 Al and 2 Ru": 1}, "it_rebuilds_the_face": "It moves atoms of the slab by up to about 1.7 Å."}, "known_errors": ["Against 9 binding energies of H, O and small molecules on Ru, Rh and Ir, derived from measurements, the mean absolute error was 0.33 eV (29% of the mean size) in rev-vdW-DF2, 0.49 (43%) in r²SCAN+rVV10, 0.33 (29%) in optB88-vdW and 0.29 (25%) in RPBE. In rev-vdW-DF2, all of them were too strong. RPBE's error is mostly that of NH₃ and two alkanes, which it binds too weakly or not at all. In rev-vdW-DF2, 7 differences between them of over 0.2 eV (0.61 on average) were 25% off, and 100% had the right sign. So rev-vdW-DF2 missed our pass mark (0.2 eV and 25%, with differences under 50% off and 85% right in sign). Trends between faces are barely tested. No measured case had a halogen, a precursor or a large ligand, or was on Mo or a compound.", "In all 26 whole reactions that were checked against tabulated enthalpies (of metal halides, carbonyls and RuO₄), all four methods put the way from the gaseous precursor to the film too far uphill, by a mean 1.6 to 1.9 eV a molecule (47% to 57% of the mean size). Their spread doesn't show this error, and how it's shared among the steps is unknown.", "That check is of clean faces. Among spectators only two values were checked, water's binding among O on Ru and CO's barrier to burning among O on Rh (with 0.44 of a layer, against the measured 0.5), and the mean absolute error was 0.18 eV (20% of the mean size) in rev-vdW-DF2, 0.33 (37%) in r²SCAN+rVV10, 0.18 (21%) in optB88-vdW and 0.27 (30%) in RPBE. These are too few for a pass.", "A lower arrangement may exist. A fragment that is no step's reactant has seldom had such a start.", "Of 161 random states and tops on covered faces, a search twice as long from another seed found one lower by over 0.1 eV for 29 (18%), by 1.12 eV at most, and only a higher one for 25. It found one for 1 of the 2 that had none.", "In 14 random cases with no spin in the narrower cells, VASP's r²SCAN+rVV10 gave the saddles' heights over their two ends within 0.008 eV of this program's on average (1.0% of their mean size), and 0.04 eV at worst."], "search": "The learned potential PET-MAD relaxed 124 starts, and then 176 changes to the lowest. One more had DFT's state on the clean face, held while the spectators settled. Some were set aside, as two spectators came within bonding distance (56 starts); one of the slab's atoms left its site (16 starts); it bonded to a spectator (4 starts); it broke up (1 start). Another learned potential relaxed the lowest again. DFT relaxed 5 of the proposed structures.", "reaction": "Ru(solid) + 10 CH4(g) + 4 H2O(g) → Ru(acac)2* + 17 H2(g)", "its_energy_eV": {"covered": {"rev-vdW-DF2": 10.17, "r²SCAN+rVV10": 11.28, "optB88-vdW": 9.41, "RPBE": 13.85, "range": "4.44 eV, 40% of their mean size (1.87 eV without RPBE)", "signs": "agree"}, "clean": {"rev-vdW-DF2": 6.42, "r²SCAN+rVV10": 7.77, "optB88-vdW": 5.71, "RPBE": 10.35}}, "rise_from_the_clean_face_eV": {"rev-vdW-DF2": 3.76, "r²SCAN+rVV10": 3.51, "optB88-vdW": 3.7, "RPBE": 3.5, "range": "0.26 eV, 7% of their mean size (0.25 eV without RPBE)", "signs": "agree"}, "in_rev-vdW-DF2": {"bonded": "Ru to 1 Al; O to 1 Al (×2); Ru to a spectator's O", "bonded_on_the_clean_face": "Ru to 2 Al; O to 1 Al (×4)", "bonds_to_the_slab_Å": {"Ru1–Al(s)": [2.88], "O21–Al(s)": [1.83], "O29–Al(s)": [1.95]}, "own_bonds_Å": {"C2–C6": 1.5, "Ru1–O7": 2.03, "C6–O7": 1.29, "C6–C8": 1.4, "C8–C10": 1.4, "C10–C11": 1.5, "Ru1–O15": 2.04, "C10–O15": 1.28, "Ru1–C20": 2.16, "C16–C20": 1.49, "Ru1–O21": 2.12, "C20–O21": 1.34, "Ru1–C22": 2.19, "C20–C22": 1.43, "Ru1–C24": 2.07, "C22–C24": 1.45, "C24–C25": 1.49, "Ru1–O29": 2.1, "C24–O29": 1.34}, "bader_charge_e": -0.24, "bader_charges_e": {"Ru1": 1.27, "C2": 0.02, "C6": 0.75, "O7": -1.08, "C8": -0.06, "C10": 0.75, "C11": 0.02, "O15": -1.07, "C16": 0.04, "C20": 0.56, "O21": -1.25, "C22": -0.09, "C24": 0.57, "C25": 0.04, "O29": -1.18}, "work_function_eV": {"the_layer_alone": 4.99, "with_it": 3.59}, "to_the_nearest_spectators_Å": ["Ru1–O(l) 2.05", "O29–O(l) 2.78", "O21–O(l) 2.86"], "structure_Å": "Ru1 0.00 0.00 2.41; C2 -2.05 3.77 2.92; H3 -1.14 4.32 2.63; H4 -2.30 4.02 3.96; H5 -2.89 4.09 2.28; C6 -1.82 2.29 2.80; O7 -0.60 1.93 2.64; C8 -2.92 1.42 2.92; H9 -3.91 1.88 2.99; C10 -2.85 0.04 3.13; C11 -4.11 -0.72 3.47; H12 -4.99 -0.23 3.04; H13 -4.22 -0.78 4.56; H14 -4.03 -1.75 3.08; O15 -1.78 -0.67 3.13; C16 2.41 1.89 3.73; H17 1.87 2.73 3.26; H18 2.26 1.92 4.82; H19 3.48 2.02 3.51; C20 1.94 0.60 3.15; O21 1.97 0.49 1.81; C22 1.51 -0.52 3.92; H23 1.48 -0.41 5.00; C24 0.83 -1.66 3.33; C25 0.17 -2.72 4.15; H26 -0.78 -3.01 3.68; H27 -0.02 -2.38 5.18; H28 0.82 -3.61 4.19; O29 0.89 -1.86 2.01; Al(s) 0.13 -1.85 0.21; Al(s) 2.57 0.65 0.09; O(l) -0.84 -0.30 0.57; O(l) 0.79 -3.55 -0.19; O(l) 1.31 1.72 -0.68"}, "doubts": ["Some of these results are doubtful; see the notes after them."], "notes_on_the_results": {"doubts": ["Ru(acac)2*, with the layer, moves an atom of the slab by about 1.85 Å, so it doesn't simply lie on the face as that was cut.", "In rev-vdW-DF2 2 of 5 starts of Ru(acac)2* didn't stay as they were. The lowest of those moved an atom of the surface by 2.4 Å, 0.67 eV above the given state."]}, "run_times": ["a search for a fragment's layers with the learned potential PET-MAD (162 atoms): 6,074 s on 16 vCPUs (Intel Xeon).", "anneals by molecular dynamics, and relaxations with a learned potential, and not DFT (148 atoms): 126 s on one shared H100.", "relaxations with a learned potential, and not DFT, 2 runs (148 to 177 atoms): 2 to 4 s each on one shared H100.", "rev-vdW-DF2 relaxation of a slab in our DFT code, 10 runs (148 to 177 atoms): 203 to 1,185 s each on 16 vCPUs (AMD EPYC, Intel Xeon).", "rev-vdW-DF2 single point on a slab in our DFT code, with a search for lower electronic states, 5 runs (148 to 177 atoms): 138 to 812 s each on 16 vCPUs (AMD EPYC, Intel Xeon).", "a search for a fragment's poses with the learned potential PET-MAD (155 atoms): 2,063 s on 16 vCPUs (AMD EPYC).", "a search for a fragment's poses among spectators with the learned potential PET-MAD (177 atoms): 3,372 s on 16 vCPUs (AMD EPYC).", "a search for spectators' places around a held fragment with the learned potential PET-MAD (177 atoms): 927 s on 16 vCPUs (AMD EPYC).", "r²SCAN+rVV10 single point on a slab in our DFT code, with a search for lower electronic states, 3 runs (148 to 177 atoms): 291 to 1,255 s each on 16 vCPUs (AMD EPYC, Intel Xeon).", "optB88-vdW single point on a slab in our DFT code, with a search for lower electronic states, 3 runs (148 to 177 atoms): 94 to 241 s each on 16 vCPUs (AMD EPYC, Intel Xeon).", "RPBE single point on a slab in our DFT code, with a search for lower electronic states, 3 runs (148 to 177 atoms): 77 to 198 s each on 16 vCPUs (AMD EPYC, Intel Xeon).", "rev-vdW-DF2 force constants of an adsorbate by finite differences in our DFT code, 5 runs (177 atoms): 1,575 to 2,674 s each on 16 vCPUs (AMD EPYC, Intel Xeon).", "a run of our DFT code that needed more memory (148 atoms): 577 s on 16 vCPUs (Intel Xeon).", "rev-vdW-DF2 single point on a slab in our DFT code, with a search for lower electronic states (148 atoms): 284 s on 32 vCPUs (AMD EPYC)."]}